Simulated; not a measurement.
{"formula": "Co3PdAl4", "space_group": "P4/mmm", "property": "magnetic moments under pressure", "method": {"name": "r²SCAN, from cells of slightly less and more volume with the shape and atoms relaxed, at 0 K", "program": "dft", "known_error": "In our tests of r²SCAN on three strongly magnetic metals, the net moment's fall with pressure was within 12% of the measured one in two of them, but three times too small in YFe₂, and in 29 crystals whose d ln m/d ln V was 1 or more, another meta-GGA found no magnetic order in half, and typically differed by a factor of two in the rest."}, "notes": ["The remaining notes are on the crystal's structure and ground state.", "r²SCAN puts the magnetic metals Cr, Fe and Co too low in energy beside many of their compounds, so one that has been made can seem unstable, most of all where that element is among its competing phases.", "r²SCAN can give a metal moments that are too large, or that the real one lacks, and can choose the wrong order."], "caution": "The crystal's structure or ground state is in some doubt; see the notes after the results.", "structure": {"cell": {"a": 2.878, "c": 11.741}, "sites": [["Co", "1a", 0, 0, 0], ["Co", "2g", 0, 0, 0.2423], ["Pd", "1b", 0, 0, 0.5], ["Al", "2h", 0.5, 0.5, 0.1196], ["Al", "2h", 0.5, 0.5, 0.3577]], "relaxed_in": "r²SCAN", "starting_structure": "a calculated one from the Alexandria database"}, "values": {"log_moment_slope_with_log_volume": 2.38, "hydrostatic_bulk_modulus_GPa": 174}, "ground_state": {"method": "r²SCAN", "program": "dft", "energy_above_hull_meV_per_atom": 21, "magnetic_order": "antiferromagnetic"}, "notes_on_the_results": {"notes": ["With 2% less and more volume (steps of 0.02 in ln V), and the shape and atoms relaxed, in the same magnetic order, the pressure changes by +3.64 and −3.32 GPa, which is a bulk modulus of 174 GPa. Each 1% of volume changes a by 0.33% and c by 0.34%.", "The integral of the spin density's size, which is 0.37 μB per atom, changes by −4.72% when squeezed and by +4.80% when stretched, so d ln m/d ln V is 2.38.", "The remaining notes are on the crystal's structure and ground state.", "In its magnetic order, a distortion strains the crystal by up to 1.3%, which is averaged out in the structure that is given."]}, "run_times": {"this_property": ["r²SCAN relaxation in a fixed cell, 6 runs (16 atoms, 432 k-points, spin-polarised): from 23 s (2 steps) to 31 s (3 steps) on 16 vCPUs (AMD EPYC), summing to 2.7 min."]}}